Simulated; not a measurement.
{"formula": "RbAgI3", "space_group": "Cmc2_1", "property": "electric field gradients and quadrupole couplings", "method": {"name": "r²SCAN+rVV10", "program": "dft", "known_error": "In our tests on 74 crystals, 83 quadrupole couplings of various elements lay typically 10% from the measured ones, and within 25% four times in five, though small ones can be far off."}, "notes": ["The gradients are for atoms at rest. Vzz is the tensor's principal value of largest size. A coupling is the size of eQVzz/h, for the isotope's tabulated quadrupole moment Q (Stone, IAEA, INDC(NDS)-0833, 2021). A site's number counts its element's sites in the structure's order.", "Spin–orbit coupling is left out, which can move the gradients at and beside I. In our tests it moved some heavy elements' by next to nothing, and Bi's in Bi₂Se₃ by over half."], "caution": "Some of these results are doubtful; see the notes after them.", "values": {"sites": {"Rb": {"Vzz_1e21_V_per_m2": -2.45, "asymmetry": 0.19, "isotope": "87Rb", "quadrupole_coupling_size_MHz": 7.92, "highest_NQR_line_MHz": 3.98}, "Ag": {"Vzz_1e21_V_per_m2": 7.97, "asymmetry": 0.52}, "I1": {"Vzz_1e21_V_per_m2": 16.1, "asymmetry": 0.94, "Vzz_axis": "at 18° to its shortest bond (to Ag)", "isotope": "127I", "quadrupole_coupling_size_MHz": 268, "highest_NQR_line_MHz": 71.6}, "I2": {"Vzz_1e21_V_per_m2": 67.4, "asymmetry": 0.3, "Vzz_axis": "at 44° to its shortest bond (to Ag)", "isotope": "127I", "quadrupole_coupling_size_MHz": 1121, "highest_NQR_line_MHz": 331}}}, "structure": {"cell": {"a": 6.623, "b": 19.064, "c": 7.071}, "sites": [["Rb", "4a", 0, 0.1515, 0], ["Ag", "4a", 0, 0.4347, 0.121], ["I", "4a", 0, 0.4266, 0.5205], ["I", "8b", 0.2426, 0.1755, 0.5003]], "relaxed_in": "r²SCAN+rVV10", "starting_structure": "a calculated one from the Alexandria database"}, "ground_state": {"method": "r²SCAN+rVV10", "program": "dft", "energy_above_hull_meV_per_atom": 88, "magnetic_order": "none"}, "notes_on_the_results": {"notes": ["By Löwdin's projections, I1's p orbital along the axis of Vzz holds 1.79 electrons, and the two across it 1.89 each on average; I2's p orbital along the axis of Vzz holds 1.47 electrons, and the two across it 1.93 each on average. These counts move charge from anions to cations, so they compare only between sites with like neighbours, and to about 0.03 electron. In our tests such counts followed large changes of a gradient, but not always those of about 10%.", "At Rb and Ag, a coarser mesh of k-points may change the gradient by up to a quarter, or by 0.04 × 10²¹ V/m² where it is small.", "Where the asymmetry is near 1, Vzz's sign and axis say little.", "The remaining notes are on the crystal's structure and ground state.", "Another structure of this formula, one built by analogy with a form of RbAuI₃, in space group C2/m, lies 60 meV per atom below the crystal.", "By the formula's charges, there are holes on its Ag or its anions, which r²SCAN+rVV10 may spread too far. So the real crystal may have moments or a gap, as most other salts with such holes do in our calculations."]}, "run_times": {"this_property": ["r²SCAN+rVV10 single point with electric field gradients, 2 runs (10 atoms): 31 s (480 k-points) and 40 s (864 k-points) on 16 vCPUs (Intel Xeon).", "r²SCAN+rVV10 single point (10 atoms, 200 k-points): 40 s on 16 vCPUs (Intel Xeon).", "Together these used 30 vCPU-minutes."]}}